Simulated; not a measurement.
{"formula": "GaAs", "space_group": "P6_3mc", "property": "doping limits", "method": {"name": "r²SCAN supercells of the charged native defects, at one k-point, corrected for their size, and set against HSE06's band edges", "program": "VASP 6.6.1, with our DFT code for the band edges and the permittivity, and pydefect 0.10.1 for the correction", "known_error": "Where two crystals' limits differed by 0.75 eV or more, the one with the lower value had reached the higher measured carrier density in 26 of 26 p-type pairs, mostly against three oxides, and 36 of 47 n-type ones, and in wide gaps the limits can be too hopeful by 0.7 eV or more."}, "notes": ["The limits are from vacancies of Ga and As; interstitial Ga and As; the antisites As on Ga and Ga on As. Net charges are in brackets, with any spin. With its electrons paired, each is taken at its usual charges, or, if it has none, at growing charges of both signs, up to one that is too great for it, and beyond 4 only as far as its ions' full charges lead. Unpaired electrons are tried where one of those states has a level for them. A listed state needn't be the defect's stable one anywhere in the gap, and at a high charge may include carriers that the host traps beside it. The supercell has 48 atoms, and its images lie 10.4 Å apart. There, at one mean-value k-point, away from Γ, VASP relaxed 43 defect structures with PBEsol, and then, with r²SCAN, each defect's best at each charge that it held. A relaxation stops, often at its first step in the second functional, once it is predicted to gain under 4 meV more in the first or 8 meV in the second, and that gain is counted. One that runs out of steps may have up to 50 meV left. The size correction (after Kumagai and Oba) uses a static permittivity of 12.7 to 13.4 by axis.", "A limit is the Fermi level at which the first of these native defects costs nothing, and says nothing of whether a dopant dissolves or is shallow."], "structure": {"cell": {"a": 3.994, "c": 6.587}, "sites": [["Ga", "2b", "1/3", "2/3", 0], ["As", "2b", "1/3", "2/3", 0.3739]], "relaxed_in": "r²SCAN", "starting_structure": "a calculated one from the Open Quantum Materials Database"}, "values": {"host_band_gap_eV": 1.34, "p_type_limit_above_valence_band_eV": -0.96, "n_type_limit_below_conduction_band_eV": -0.24, "growth_for_these_limits": "the best for each doping"}, "ground_state": {"method": "r²SCAN", "program": "our DFT code", "energy_above_hull_meV_per_atom": 11, "magnetic_order": "none"}, "notes_on_the_results": {"notes": ["Aligned by the mean electrostatic potential, HSE06's valence-band top lies 0.15 eV below r²SCAN's, and its conduction-band bottom 0.25 eV above r²SCAN's, whose gap is 0.94 eV with the supercell's settings. The chemical potentials are bounded by the crystal's competing phases, calculated in our DFT code with r²SCAN at 0 K. Any lower form of its own formula is ignored.", "p-type limit: −0.96 eV, counted from the valence-band top into the gap, and so inside the band. Only with the Fermi level there would the As vacancy (3+) and As on Ga (2+) cost nothing. This is in the growth that favours p-type doping most, with chemical potentials, counted from the elements at 0 K, of −0.31 eV for Ga and −0.58 eV for As.", "In that growth, with the Fermi level at the valence-band top, the formation energies, in the order in which the donors would pin it, are 2.89 eV for the As vacancy (3+), 1.93 eV for As on Ga (2+), 3.47 eV for interstitial Ga (3+), 4.12 eV for interstitial As (3+), 2.82 eV for the As vacancy (2+, spin 1/2), 1.93 eV for interstitial Ga (+), 4.18 eV for interstitial As (2+, spin 1/2), 2.12 eV for As on Ga (+, spin 1/2), 2.54 eV for the As vacancy (+) and 3.57 eV for interstitial As (+). Where a defect costs more at a greater charge, by these energies it never takes that charge with the Fermi level in the gap. Around the As vacancy (3+), its 4 nearest Ga (at first 2.45 Å away) move about 0.5 Å outwards.", "n-type limit: −0.24 eV, counted from the conduction-band bottom into the gap, and so inside the band. Only with the Fermi level there would the Ga vacancy (3−) and Ga on As (2−) cost nothing. By HSE06's edges that is too near the edge to tell whether n-type doping is hindered. This is in the growth that favours n-type doping most, with chemical potentials, counted from the elements at 0 K, of −0.30 eV for Ga and −0.58 eV for As.", "In that growth, with the Fermi level at the conduction-band bottom, the formation energies, in the order in which the acceptors would pin it, are 0.72 eV for the Ga vacancy (3−), 0.48 eV for Ga on As (2−), 1.24 eV for the As vacancy (3−), 1.44 eV for the Ga vacancy (2−, spin 1/2), 1.93 eV for the As vacancy (2−, spin 1/2), 1.11 eV for Ga on As (−, spin 1/2), 5.34 eV for interstitial As (3−), 2.35 eV for the As vacancy (−), 5.18 eV for interstitial As (2−, spin 1/2) and 3.49 eV for interstitial As (−). Where a defect costs more at a greater charge, by these energies it never takes that charge with the Fermi level in the gap. Around the Ga vacancy (3−), its 4 nearest As (at first 2.45 Å away) move about 0.25 Å inwards.", "Interstitial Ga (2+) is left out, since it doesn't hold that charge here, and takes electrons from the valence band or from distant atoms. Whether a defect holds a charge was tested only in PBEsol or r²SCAN, so a state that is left out might be held with the Fermi level between r²SCAN's band edge and HSE06's. The p-type limit lies beyond r²SCAN's own band edge, so such a state could pin the Fermi level sooner. A hole or an electron in a wide orbital that is made of a band's own states is taken to move with that band's edge from r²SCAN to HSE06. The formation energies above include that change, which is 0.15 eV for the Ga vacancy (2−, spin 1/2). Far inside a band, a charge state that wasn't calculated can form first. So may one that the defect doesn't hold at the band's edge. Such a limit can therefore be too hopeful, by up to about 1 eV.", "The remaining notes are on the crystal's structure and ground state.", "The crystal lies 11 meV per atom above another structure of this formula, a measured one (COD 9008845) in space group F-43m.", "At its size, the gap in r²SCAN is typically 20 to 40% too narrow, by our tests, and can be under half the real one."]}, "run_times": {"this_property": ["Our DFT code, r²SCAN single point (4 atoms, 144 k-points): 5 s on 4 vCPUs (AMD EPYC).", "Our DFT code, HSE06 single point with band energies (4 atoms, 196 k-points, bands at 1 k-point): 20 s on 16 vCPUs (AMD EPYC).", "Our DFT code, r²SCAN single point with band energies (4 atoms, 320 k-points, bands at 4 k-points): 7 s on 4 vCPUs (AMD EPYC).", "Our DFT code, r²SCAN DFPT Γ-point phonons, permittivity and Born charges with their ground state (4 atoms, 320 k-points, 1,152-point k-mesh for the density and further k-points of its own for the field's response): 88 s on 4 vCPUs (AMD EPYC).", "pydefect, finite-size charge corrections, 63 runs: 2 to 4 s each on 4 vCPUs, summing to 2.7 min.", "Its runs, timed or not, include those on the perfect crystal, and any on an element, but not those behind its hull of competing phases."]}}